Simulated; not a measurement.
{"formula": "Y2ZrRu3", "space_group": "Cmmm", "property": "plasma frequency and Fermi velocity", "method": {"name": "r²SCAN", "program": "The DFT code and BoltzTraP2 26.3.1", "known_error": "In our tests on 28 metals, its plasma frequencies missed the measured ones by 13% in the median and were mostly too high, most of all in the magnets Fe and FeSn, at 1.7 and 2.6 times the measured."}, "notes": ["BoltzTraP2 interpolated the bands from 2620 irreducible k-points. The sums over the Fermi surface are at 300 K, without spin–orbit coupling. The plasma frequency is Drude's, unscreened. All electrons are taken to have one mean free path λ, which isn't calculated. Correlations that make electrons heavier are left out."], "structure": {"cell": {"a": 4.72, "b": 14.158, "c": 6.726}, "sites": [["Y", "2a", 0, 0, 0], ["Y", "2d", 0, 0, 0.5], ["Y", "4i", 0, 0.3336, 0], ["Zr", "4j", 0, 0.3323, 0.5], ["Ru", "4l", 0, 0.5, 0.2613], ["Ru", "8n", 0, 0.171, 0.2661]], "relaxed_in": "r²SCAN", "starting_structure": "a calculated one from the Alexandria database"}, "values": {"plasma_frequency_eV": 5.95, "rms_fermi_velocity_1e5_m_per_s": 7.12, "resistivity_times_mean_free_path_1e-16_ohm_m2": 10.3, "lowest_plasma_frequency_eV": 5.91, "highest_plasma_frequency_eV": 6.02, "resistivity_times_mean_free_path_along_best_axis_1e-16_ohm_m2": 9.99, "resistivity_times_mean_free_path_along_worst_axis_1e-16_ohm_m2": 10.5}, "ground_state": {"method": "r²SCAN", "program": "dft", "energy_above_hull_meV_per_atom": 19, "magnetic_order": "none"}, "notes_on_the_results": {"notes": ["The plasma frequency is 6.02 eV along c, 5.92 along b and 5.91 along a, with a root mean square of 5.95. On their own k-mesh, these sums have 0.50 states per eV and atom at the Fermi level.", "The resistivity times λ is 9.99 × 10⁻¹⁶ Ω m² along c, 10.4 along a and 10.5 along b, with a harmonic mean of 10.3."]}, "run_times": {"this_property": ["r²SCAN single point with band energies, 11 runs (12 atoms, 192 k-points): from 12 s (bands at 70 k-points) to 62 s (bands at 1,112 k-points) on 16 vCPUs, summing to 5.7 min.", "BoltzTraP2, band interpolation and Boltzmann transport, 5 runs (12 atoms, 8 bands): from 6 s (70 irreducible k-points) to 45 s (2,620 irreducible k-points) on 4 vCPUs (AMD EPYC), summing to 77 s.", "Together these used 96 vCPU-minutes."]}}